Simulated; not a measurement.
{"material": "SrZrO₃/Sr₀.₅Pb₀.₅HfO₃ on Sr₀.₅Pb₀.₅HfO₃(001)", "family": "junctions of perovskite oxides", "design": {"substrate": "Sr0.5Pb0.5HfO3", "face": "001", "first": "SrZrO3", "second": "Sr0.5Pb0.5HfO3"}, "junction": "SrZrO₃/Sr₀.₅Pb₀.₅HfO₃ on Sr₀.₅Pb₀.₅HfO₃(001)", "structure": "perovskite", "substrate": "Sr₀.₅Pb₀.₅HfO₃", "face": "(001)", "method": {"program": "dft", "version": "0.2.0 for most permittivities and relaxations of superlattices", "settings": "PAW at 520 eV. Each layer is relaxed in r²SCAN as a strained bulk crystal. Its band edges are those of a dielectric-dependent hybrid, which is PBE0 with its share of exact exchange set once to the inverse of the layer's electronic permittivity in r²SCAN. r²SCAN adds the shifts from a finer k-mesh and from spin–orbit coupling. The potentials at the atoms of an r²SCAN superlattice line up the two layers, whose middles are held while the interfaces relax, and the barriers are the mean of its two interfaces'."}, "check_against_measurements": {"summary": "The barrier for holes was compared with five measured junctions (Schafranek et al., 2011; Treske et al., 2015; Baniecki et al., 2017; Kim et al., 2019; Hoffmann et al., 2026), which are too few for a verdict. Two of the five are photoemission values that their authors think 0.3 and 0.4 eV too small, and two more junctions were left out since laboratories disagree. Its mean error was 0.58 eV in a value, more than the measured values' mean size of 0.34 eV, and 0.43 eV in a change between two junctions, which beats predicting no change (0.73 eV) only through one of the five. Two barriers calculated as 1.1 eV were measured as 0.16 and 0.30 eV, and one calculated as −0.54 eV as 0.15 eV. HSE06, which hadn't been chosen beforehand, did better on the same five, with 0.37 eV in a value and 0.16 eV in a change. The barrier for electrons did worse than predicting no change, with a mean error of 1.2 eV on six junctions, whose values were derived from valence offsets and gaps, or from tunnelling fits that their authors call underestimates (Kim et al., 2017 and 2019; Cho et al., 2021). Alloys and the gaps are unchecked.", "properties": {"barrier for holes": {"bar": "missed, with too few cases, an error in a change of 0.43 eV, against a bar of 0.35 and 0.73 for predicting no change, and an error in a value of 0.58 eV, against a bar of 0.17", "least_change_taken_as_resolved": "0.75 eV"}}, "failed": {"barrier for electrons": "an error in a change of 0.83 eV, against a bar of 0.13 and 0.27 for predicting no change"}}, "warnings": "An alloy is one small ordered cell, the interfaces are undoped, and the atoms don't vibrate. Whether a layer could be grown, or would relax its strain, separate or take another structure, is untested. Each bulk layer keeps a centre of inversion, so a ferroelectric is calculated unpolarised. The superlattice's free planes can polarise. In five junctions with a titanate, barring their moves in the plane changed the r²SCAN line-up by up to 0.05 eV. Relaxed in the DFT code's r²SCAN, eleven alloys' lattice constants lay from 0.1% below to 0.8% above the interpolated ones, so an alloy's strains can be out by that much. Two B cations in equal amounts are in rock-salt order, whose gap may be far from a random alloy's. The layers share an AO plane at one interface and a BO₂ plane at the other, and the barriers are the mean of the two. Those planes leave no charge even where the cations' valences differ, so any electron gas is left out.", "definitions": "The barrier for electrons is the second layer's conduction edge less the first's, and that for holes is the first's valence edge less the second's. Of the four methods, the last is the result, and the only one that the check against measurements speaks of. The substrate only sets the lattice in the plane. Strain is positive under tension, against a lattice that in an alloy is interpolated linearly between calculated ones.", "barriers_from_the_first_layer_into_the_second_eV": {"r²SCAN": {"electrons": 0.36, "holes": -0.783}, "HSE06": {"electrons": 0.241, "holes": -1.069}, "dielectric-dependent hybrid": {"electrons": 0.146, "holes": -1.217}, "that hybrid with spin–orbit coupling": {"electrons": -0.422, "holes": -1.224}}, "calculated_alignment": "straddling (type I)", "layers": [{"material": "SrZrO₃", "is_an_ordered_model_of_an_alloy": false, "strains_along_the_cell_vectors_in_the_plane_percent": [-0.26, -0.26], "principal_strains_in_the_plane_percent": [-0.26, -0.26], "strain_along_the_growth_percent": 0.07, "mean_bonds_A": {"Zr–O": 2.098}, "mean_B_O_B_angles_degrees": {"in the plane": 155.9, "across the plane": 155.9}, "electronic_permittivity_r2scan": 4.25, "share_of_exact_exchange": 0.235, "orbitals_of_the_edges_r2scan": {"valence": {"O 2p": 0.979, "Sr 5s": 0.009}, "conduction": {"O 2p": 0.024, "Zr 4d": 0.975}}, "gap_eV": {"r²SCAN": 4.284, "HSE06": 5.303, "dielectric-dependent hybrid": 5.923, "that hybrid with spin–orbit coupling": 5.918}, "structure_before_relaxing_A": {"symbols": ["O", "O", "O", "O", "O", "O", "O", "O", "O", "O", "O", "O", "Zr", "Zr", "Zr", "Zr", "Sr", "Sr", "Sr", "Sr"], "cell": [[5.797, 0.0, 0.0], [0.0, 5.797, 0.0], [0.0, 0.0, 8.232755]], "positions": [[1.304325, 1.594175, -0.205804], [4.202825, 1.304325, 0.205804], [1.594175, 4.492675, -0.205804], [4.492675, 4.202825, 0.205804], [0.289871, 0.0, 2.058189], [2.608629, 2.8985, 2.058189], [1.304325, 1.594175, 4.322182], [4.202825, 1.304325, 3.910574], [1.594175, 4.492675, 4.322182], [4.492675, 4.202825, 3.910574], [-0.289871, 0.0, 6.174566], [3.188371, 2.8985, 6.174566], [0.0, 0.0, 0.0], [2.8985, 2.8985, 0.0], [0.0, 0.0, 4.116378], [2.8985, 2.8985, 4.116378], [2.8985, 0.0, 2.058189], [0.0, 2.8985, 2.058189], [2.8985, 0.0, 6.174566], [0.0, 2.8985, 6.174566]]}, "structure_after_relaxing_A": {"symbols": ["O", "O", "O", "O", "O", "O", "O", "O", "O", "O", "O", "O", "Zr", "Zr", "Zr", "Zr", "Sr", "Sr", "Sr", "Sr"], "cell": [[5.797, 0.0, 0.0], [0.0, 5.797, 0.0], [0.0, 0.0, 8.226144]], "positions": [[1.238139, 1.661267, 7.905691], [4.136639, 1.237233, 0.320453], [1.660361, 4.559767, 7.905691], [4.558861, 4.135733, 0.320453], [0.427334, 0.10346, 2.056536], [2.471166, 3.00196, 2.056536], [1.238139, 1.661267, 4.433525], [4.136639, 1.237233, 3.792619], [1.660361, 4.559767, 4.433525], [4.558861, 4.135733, 3.792619], [5.369666, -0.10346, 6.169608], [3.325834, 2.79504, 6.169608], [0.0, 0.0, -0.0], [2.8985, 2.8985, -0.0], [0.0, 0.0, 4.113072], [2.8985, 2.8985, 4.113072], [2.933343, -0.169461, 2.056536], [-0.034843, 2.729039, 2.056536], [2.863657, 0.169461, 6.169608], [0.034843, 3.067961, 6.169608]]}}, {"material": "Sr₀.₅Pb₀.₅HfO₃", "is_an_ordered_model_of_an_alloy": true, "strains_along_the_cell_vectors_in_the_plane_percent": [0.0, 0.0], "principal_strains_in_the_plane_percent": [0.0, 0.0], "strain_along_the_growth_percent": -0.05, "mean_bonds_A": {"Hf–O": 2.086}, "mean_B_O_B_angles_degrees": {"in the plane": 158.7, "across the plane": 158.4}, "electronic_permittivity_r2scan": 4.86, "share_of_exact_exchange": 0.206, "orbitals_of_the_edges_r2scan": {"valence": {"O 2p": 0.768, "Pb 6s": 0.224}, "conduction": {"O 2s": 0.108, "O 2p": 0.122, "Hf 5s": 0.006, "Hf 6s": 0.013, "Hf 5d": 0.086, "Sr 5s": 0.081, "Pb 6p": 0.578}}, "gap_eV": {"r²SCAN": 3.861, "HSE06": 4.475, "dielectric-dependent hybrid": 4.852, "that hybrid with spin–orbit coupling": 4.271}, "structure_before_relaxing_A": {"symbols": ["O", "O", "O", "O", "O", "O", "O", "O", "O", "O", "O", "O", "Hf", "Hf", "Hf", "Hf", "Sr", "Pb", "Sr", "Pb"], "cell": [[5.797, 0.0, 0.0], [0.0, 5.797, 0.0], [0.0, 0.0, 8.198]], "positions": [[1.304325, 1.594175, -0.204955], [4.202825, 1.304325, 0.204955], [1.594175, 4.492675, -0.204955], [4.492675, 4.202825, 0.204955], [0.289843, 0.0, 2.0495], [2.608657, 2.8985, 2.0495], [1.304325, 1.594175, 4.303955], [4.202825, 1.304325, 3.894045], [1.594175, 4.492675, 4.303955], [4.492675, 4.202825, 3.894045], [-0.289843, 0.0, 6.1485], [3.188343, 2.8985, 6.1485], [0.0, 0.0, 0.0], [2.8985, 2.8985, 0.0], [0.0, 0.0, 4.099], [2.8985, 2.8985, 4.099], [2.8985, 0.0, 2.0495], [0.0, 2.8985, 2.0495], [2.8985, 0.0, 6.1485], [0.0, 2.8985, 6.1485]]}, "structure_after_relaxing_A": {"symbols": ["O", "O", "O", "O", "O", "O", "O", "O", "O", "O", "O", "O", "Hf", "Hf", "Hf", "Hf", "Sr", "Pb", "Sr", "Pb"], "cell": [[5.797, 0.0, 0.0], [0.0, 5.797, 0.0], [0.0, 0.0, 8.193781]], "positions": [[1.29535, 1.6045, 7.865291], [4.149808, 1.253161, 0.254018], [1.647192, 4.543839, 7.939763], [4.50165, 4.1925, 0.32849], [0.390704, 0.072312, 2.048445], [2.514724, 2.939363, 2.048445], [1.29535, 1.6045, 4.425381], [4.149808, 1.253161, 3.842872], [1.647192, 4.543839, 4.350909], [4.50165, 4.1925, 3.7684], [5.406296, -0.072312, 6.145336], [3.282276, 2.857637, 6.145336], [0.0, -0.0, 0.0], [2.8985, 2.8985, 0.0], [0.0, -0.0, 4.096891], [2.8985, 2.8985, 4.096891], [2.922827, -0.126492, 2.048445], [-0.047372, 2.822474, 2.048445], [2.874173, 0.126492, 6.145336], [0.047372, 2.974526, 6.145336]]}}], "superlattice": {"thicknesses_A": {"Sr₀.₅Pb₀.₅HfO₃": 22.5, "SrZrO₃": 26.7}, "atoms_held": [1, 3, 6, 8, 11, 14, 17, 20, 23, 26, 29, 31, 34, 36, 39, 42, 45, 48, 51, 53, 56, 59, 63, 66, 70, 73, 76, 79, 82, 85, 89, 92, 95, 98, 102, 105, 108, 111, 115, 118], "structure_before_relaxing_A": {"symbols": ["O", "O", "O", "O", "O", "O", "O", "O", "O", "O", "O", "O", "O", "O", "O", "O", "O", "O", "O", "O", "O", "O", "O", "O", "O", "O", "O", "O", "O", "O", "O", "O", "O", "Hf", "Hf", "Hf", "Hf", "Hf", "Hf", "Hf", "Hf", "Hf", "Hf", "Hf", "Sr", "Sr", "Sr", "Pb", "Pb", "Pb", "Sr", "Sr", "Pb", "Pb", "Pb", "O", "O", "O", "O", "O", "O", "O", "O", "O", "O", "O", "O", "O", "O", "O", "O", "O", "O", "O", "O", "O", "O", "O", "O", "O", "O", "O", "O", "O", "O", "O", "O", "O", "O", "O", "O", "O", "O", "O", "Zr", "Zr", "Zr", "Zr", "Zr", "Zr", "Zr", "Zr", "Zr", "Zr", "Zr", "Zr", "Zr", "Sr", "Sr", "Sr", "Sr", "Sr", "Sr", "Sr", "Sr", "Sr", "Sr", "Sr", "Sr", "Sr"], "cell": [[5.797, 0.0, 0.0], [0.0, 5.797, 0.0], [0.0, 0.0, 49.267866]], "positions": [[1.29535, 1.6045, 48.939376], [1.29535, 1.6045, 7.865291], [1.29535, 1.6045, 16.059072], [4.149808, 1.253161, 8.447799], [4.149808, 1.253161, 16.64158], [1.647192, 4.543839, 49.013848], [1.647192, 4.543839, 7.939763], [1.647192, 4.543839, 16.133544], [4.50165, 4.1925, 8.522271], [4.50165, 4.1925, 16.716052], [0.390704, 0.072312, 2.048445], [0.390704, 0.072312, 10.242226], [0.390704, 0.072312, 18.436007], [2.514724, 2.939363, 2.048445], [2.514724, 2.939363, 10.242226], [2.514724, 2.939363, 18.436007], [1.29535, 1.6045, 4.425381], [1.29535, 1.6045, 12.619162], [1.29535, 1.6045, 20.812943], [4.149808, 1.253161, 3.842872], [4.149808, 1.253161, 12.036653], [4.149808, 1.253161, 20.230434], [1.647192, 4.543839, 4.350909], [1.647192, 4.543839, 12.54469], [1.647192, 4.543839, 20.738471], [4.50165, 4.1925, 3.7684], [4.50165, 4.1925, 11.962181], [4.50165, 4.1925, 20.155962], [5.406296, 5.724688, 6.145336], [5.406296, 5.724688, 14.339117], [3.282276, 2.857637, 6.145336], [3.282276, 2.857637, 14.339117], [3.282276, 2.857637, 22.532898], [-0.0, -0.0, -0.0], [-0.0, -0.0, 8.193781], [-0.0, -0.0, 16.387562], [2.8985, 2.8985, 8.193781], [2.8985, 2.8985, 16.387562], [-0.0, -0.0, 4.096891], [-0.0, -0.0, 12.290672], [-0.0, -0.0, 20.484453], [2.8985, 2.8985, 4.096891], [2.8985, 2.8985, 12.290672], [2.8985, 2.8985, 20.484453], [2.922827, 5.670508, 2.048445], [2.922827, 5.670508, 10.242226], [2.922827, 5.670508, 18.436007], [5.749628, 2.822474, 2.048445], [5.749628, 2.822474, 10.242226], [5.749628, 2.822474, 18.436007], [2.874173, 0.126492, 6.145336], [2.874173, 0.126492, 14.339117], [0.047372, 2.974526, 6.145336], [0.047372, 2.974526, 14.339117], [0.047372, 2.974526, 22.532898], [1.238139, 1.661267, 24.268981], [1.238139, 1.661267, 32.495125], [1.238139, 1.661267, 40.721269], [4.136639, 1.237233, 24.909887], [4.136639, 1.237233, 33.136031], [4.136639, 1.237233, 41.362175], [4.136639, 1.237233, 0.320453], [1.660361, 4.559767, 24.268981], [1.660361, 4.559767, 32.495125], [1.660361, 4.559767, 40.721269], [4.558861, 4.135733, 24.909887], [4.558861, 4.135733, 33.136031], [4.558861, 4.135733, 41.362175], [4.558861, 4.135733, 0.320453], [0.427334, 0.10346, 26.64597], [0.427334, 0.10346, 34.872114], [0.427334, 0.10346, 43.098258], [2.471166, 3.00196, 26.64597], [2.471166, 3.00196, 34.872114], [2.471166, 3.00196, 43.098258], [1.238139, 1.661267, 29.022959], [1.238139, 1.661267, 37.249103], [1.238139, 1.661267, 45.475247], [4.136639, 1.237233, 28.382053], [4.136639, 1.237233, 36.608197], [4.136639, 1.237233, 44.834341], [1.660361, 4.559767, 29.022959], [1.660361, 4.559767, 37.249103], [1.660361, 4.559767, 45.475247], [4.558861, 4.135733, 28.382053], [4.558861, 4.135733, 36.608197], [4.558861, 4.135733, 44.834341], [5.369666, 5.69354, 22.532898], [5.369666, 5.69354, 30.759042], [5.369666, 5.69354, 38.985186], [5.369666, 5.69354, 47.21133], [3.325834, 2.79504, 30.759042], [3.325834, 2.79504, 38.985186], [3.325834, 2.79504, 47.21133], [-0.0, -0.0, 24.589434], [-0.0, -0.0, 32.815578], [-0.0, -0.0, 41.041722], [2.8985, 2.8985, 24.589434], [2.8985, 2.8985, 32.815578], [2.8985, 2.8985, 41.041722], [2.8985, 2.8985, 0.0], [-0.0, -0.0, 28.702506], [-0.0, -0.0, 36.92865], [-0.0, -0.0, 45.154794], [2.8985, 2.8985, 28.702506], [2.8985, 2.8985, 36.92865], [2.8985, 2.8985, 45.154794], [2.933343, 5.627539, 26.64597], [2.933343, 5.627539, 34.872114], [2.933343, 5.627539, 43.098258], [5.762157, 2.729039, 26.64597], [5.762157, 2.729039, 34.872114], [5.762157, 2.729039, 43.098258], [2.863657, 0.169461, 22.532898], [2.863657, 0.169461, 30.759042], [2.863657, 0.169461, 38.985186], [2.863657, 0.169461, 47.21133], [0.034843, 3.067961, 30.759042], [0.034843, 3.067961, 38.985186], [0.034843, 3.067961, 47.21133]]}, "structure_after_relaxing_A": {"symbols": ["O", "O", "O", "O", "O", "O", "O", "O", "O", "O", "O", "O", "O", "O", "O", "O", "O", "O", "O", "O", "O", "O", "O", "O", "O", "O", "O", "O", "O", "O", "O", "O", "O", "Hf", "Hf", "Hf", "Hf", "Hf", "Hf", "Hf", "Hf", "Hf", "Hf", "Hf", "Sr", "Sr", "Sr", "Pb", "Pb", "Pb", "Sr", "Sr", "Pb", "Pb", "Pb", "O", "O", "O", "O", "O", "O", "O", "O", "O", "O", "O", "O", "O", "O", "O", "O", "O", "O", "O", "O", "O", "O", "O", "O", "O", "O", "O", "O", "O", "O", "O", "O", "O", "O", "O", "O", "O", "O", "O", "Zr", "Zr", "Zr", "Zr", "Zr", "Zr", "Zr", "Zr", "Zr", "Zr", "Zr", "Zr", "Zr", "Sr", "Sr", "Sr", "Sr", "Sr", "Sr", "Sr", "Sr", "Sr", "Sr", "Sr", "Sr", "Sr"], "cell": [[5.797, 0.0, 0.0], [0.0, 5.797, 0.0], [0.0, 0.0, 49.267866]], "positions": [[1.261092, 1.613284, 48.914064], [1.29535, 1.6045, 7.865291], [1.289057, 1.614441, 16.061605], [4.149808, 1.253161, 8.447799], [4.158674, 1.265698, 16.6449], [1.621745, 4.528469, 48.943146], [1.647192, 4.543839, 7.939763], [1.649345, 4.55275, 16.132584], [4.50165, 4.1925, 8.522271], [4.491732, 4.207042, 16.709932], [0.382786, -0.093077, 2.042378], [0.390704, 0.072312, 10.242226], [0.39546, 0.129103, 18.431832], [2.53599, 2.989224, 2.05154], [2.514724, 2.939363, 10.242226], [2.504923, 2.938642, 18.431003], [1.318278, 1.57365, 4.409383], [1.29535, 1.6045, 12.619162], [1.304846, 1.606129, 20.785017], [4.140609, 1.239364, 3.852027], [4.149808, 1.253161, 12.036653], [4.186086, 1.29548, 20.187193], [1.621599, 4.514215, 4.382354], [1.647192, 4.543839, 12.54469], [1.658549, 4.561901, 20.723182], [4.496146, 4.191541, 3.783048], [4.50165, 4.1925, 11.962181], [4.470239, 4.236289, 20.176007], [5.40392, 5.684345, 6.144522], [5.406296, 5.724688, 14.339117], [3.290757, 2.861155, 6.14824], [3.282276, 2.857637, 14.339117], [3.25674, 2.798441, 22.529999], [-0.00544, 0.040084, -0.01485], [0.0, 0.0, 8.193781], [-0.00085, -0.012061, 16.380885], [2.8985, 2.8985, 8.193781], [2.90173, 2.903809, 16.387708], [-0.003026, 0.028889, 4.099063], [0.0, 0.0, 12.290672], [0.005809, -0.035794, 20.473201], [2.895841, 2.895369, 4.102453], [2.8985, 2.8985, 12.290672], [2.903471, 2.905598, 20.476117], [2.920436, 5.672792, 2.058174], [2.922827, 5.670508, 10.242226], [2.928584, 5.673501, 18.433163], [5.753087, 3.015885, 2.03955], [5.749628, 2.822474, 10.242226], [5.763593, 2.72715, 18.434892], [2.870801, 0.127853, 6.146208], [2.874173, 0.126492, 14.339117], [0.042591, 3.034331, 6.141265], [0.047372, 2.974526, 14.339117], [0.035253, 2.74808, 22.532168], [1.235214, 1.678395, 24.324855], [1.238139, 1.661267, 32.495125], [1.23744, 1.661653, 40.720431], [4.156876, 1.259615, 24.915738], [4.136639, 1.237233, 33.136031], [4.135378, 1.23658, 41.361519], [4.108529, 1.19785, 0.249196], [1.723852, 4.621578, 24.336256], [1.660361, 4.559767, 32.495125], [1.660314, 4.5605, 40.721961], [4.546848, 4.162525, 24.948883], [4.558861, 4.135733, 33.136031], [4.55907, 4.135347, 41.3619], [4.547035, 4.145784, 0.264567], [0.423308, 0.112729, 26.649126], [0.427334, 0.10346, 34.872114], [0.424611, 0.105727, 43.098595], [2.472593, 2.991935, 26.654084], [2.471166, 3.00196, 34.872114], [2.471225, 3.000943, 43.095359], [1.239834, 1.658092, 29.026379], [1.238139, 1.661267, 37.249103], [1.231295, 1.666472, 45.471778], [4.139281, 1.235409, 28.391479], [4.136639, 1.237233, 36.608197], [4.131218, 1.233379, 44.83902], [1.66288, 4.558972, 29.025436], [1.660361, 4.559767, 37.249103], [1.659761, 4.561759, 45.46492], [4.563204, 4.130712, 28.385547], [4.558861, 4.135733, 36.608197], [4.558652, 4.135248, 44.836661], [5.415784, 5.9229, 22.527582], [5.369361, 5.691061, 30.760964], [5.369666, 5.69354, 38.985186], [5.381327, 5.686256, 47.216786], [3.326999, 2.794308, 30.762051], [3.325834, 2.79504, 38.985186], [3.319916, 2.807984, 47.203401], [0.009581, -0.051352, 24.601975], [0.0, 0.0, 32.815578], [-0.000703, 0.000569, 41.041452], [2.908003, 2.898667, 24.60648], [2.8985, 2.8985, 32.815578], [2.898582, 2.898385, 41.039951], [2.886408, 2.894231, -0.020139], [-0.000146, -0.005504, 28.707593], [0.0, 0.0, 36.92865], [-3.5e-05, 0.00189, 45.154799], [2.900134, 2.897428, 28.707134], [2.8985, 2.8985, 36.92865], [2.895142, 2.896688, 45.149642], [2.932251, 5.633704, 26.645786], [2.933343, 5.627539, 34.872114], [2.931578, 5.626411, 43.097935], [5.763962, 2.702969, 26.65388], [5.762157, 2.729039, 34.872114], [5.76218, 2.73055, 43.098453], [2.88065, 0.126176, 22.512372], [2.864227, 0.1697, 30.760246], [2.863657, 0.169461, 38.985186], [2.86741, 0.155483, 47.213361], [0.034606, 3.065153, 30.760062], [0.034843, 3.067961, 38.985186], [0.030413, 3.081586, 47.208339]]}}, "run_times": ["r²SCAN relaxation of a strained layer in the DFT code, 4 runs (20 atoms): 37 to 98 s each on 16 vCPUs (AMD EPYC, Intel Xeon).", "r²SCAN bands and permittivity of a strained layer in the DFT code, 2 runs (20 atoms): 125 to 179 s each on 16 vCPUs (Intel Xeon).", "r²SCAN, HSE06, dielectric-dependent hybrid and spin–orbit levels of a strained layer in the DFT code, 2 runs (20 atoms): 180 to 188 s each on 16 vCPUs (AMD EPYC, Intel Xeon).", "r²SCAN relaxation of the superlattice (120 atoms): 442 s on 16 vCPUs (Intel Xeon)."]}